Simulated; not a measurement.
{"formula": "La6Ge2Te3Se", "space_group": "C2/m", "property": "surface energy and work function", "of": {"face": "(0 0 1)", "terminations": ["La, with Te at 0.57 Å, La at 1.24 Å and Ge at 2.00 Å beneath it as cut", "Se, with La at 0.88 Å beneath it as cut"]}, "method": {"name": "r²SCAN+rVV10 on a slab", "program": "dft", "known_error": "In our r²SCAN tests, work functions were 0.2 eV too low on average and up to 0.7 (37 faces of 16 crystals), and five elements' mean surface energies within 21% of measurement; compounds' are untested."}, "notes": ["The surface stress is rough: in our test on one face of a metal, it went from 0.8 to 1.9 N/m with the mesh and the thickness.", "The slab's two sides differ, so its energy and stress are their means, and any pair of numbers is in the order of the terminations.", "The slab is bare and stoichiometric. A learned potential (PET-OMat) chose its cut and starting positions, from which r²SCAN+rVV10 relaxed it, with its middle held. A reconstruction may have been missed, and no other thickness was tried.", "The values leave out spin–orbit coupling."], "structure": {"cell": {"a": 19.65, "b": 4.459, "c": 9.03, "beta": 104.49}, "sites": [["La", "4i", 0.1642, 0, 0.6008], ["La", "4i", 0.1724, 0, 0.069], ["La", "4i", 0.4923, 0, 0.2571], ["Ge", "4i", 0.3348, 0, 0.1702], ["Te", "2a", 0, 0, 0], ["Te", "4i", 0.3353, 0, 0.6664], ["Se", "2c", 0, 0, 0.5]], "relaxed_in": "r²SCAN+rVV10", "starting_structure": "a calculated one from the Alexandria database", "slab": {"atoms": 24, "thickness_A": 17.5, "surface_cell": {"a": 4.46, "b": 10.08, "gamma": 77.2}}}, "values": {"mean_surface_energy_J_per_m2": 1.05, "work_function_eV": [2.93, 3.8], "mean_tensile_surface_stress_averaged_over_directions_N_per_m": 0.2, "outer_atoms_move_out_from_slab_middle_A": [{"La": -0.18}, {"Se": -0.17}]}, "ground_state": {"method": "r²SCAN+rVV10", "program": "dft", "energy_above_hull_meV_per_atom": 9, "magnetic_order": "none"}, "notes_on_the_results": {"notes": ["The cut breaks 9.1 La–Te (3.29 Å) and 6.8 La–Se (3.10 to 3.12 Å) bonds per nm², for the two new faces together.", "Another cut of this face gives 1.04 J/m²."]}, "run_times": {"this_property": ["The learned potential PET-OMat, first guess at the structure, which DFT may not use (12 atoms): 7 s on 4 vCPUs (Intel Xeon).", "The learned potential PET-OMat, screening and relaxations of candidate slabs, 3 runs (at most 112 atoms): from 50 s (1 face) to 3.8 min (16 faces) on 16 vCPUs, summing to 5.5 min.", "r²SCAN+rVV10 relaxation in a fixed cell, 5 runs (cell with vacuum): from 39 s (24 atoms, 36 k-points, 4 steps) to 2.5 min (24 atoms, 36 k-points, 5 steps) on 16 vCPUs, summing to 6.6 min.", "r²SCAN+rVV10 single point, 9 runs: from 54 s (24 atoms, 78 k-points, cell with vacuum) to 2.9 min (48 atoms, 30 k-points, cell with vacuum) on 16 vCPUs, summing to 18 min.", "Together these used 8.0 vCPU-hours.", "These runs were for 5 cuts of its faces together."]}}